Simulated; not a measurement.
{"material": "amorphous Ga₀.₉Mg₀.₁O₁.₄₅ on 4H-SiC", "family": "amorphous insulators on GaN and silicon carbide", "design": {"channel": "4H-SiC", "host": "Ga", "guest": "Mg", "share": 0.1, "nitrogen": 0}, "what": "one cell of amorphous Ga₀.₉Mg₀.₁O₁.₄₅", "formula": "Ga46Mg5O74", "method": "Quenched from the melt with the learned potential PET-MAD, which also gave the vibrations, and relaxed with its cell in r²SCAN (our DFT code). The gap with vibrations is from one snapshot, so its difference from the gap at rest is noisy. A gap is at Γ. It passes over one filled level for every 20 anions, and up to as many empty ones that are spread over fewer than ten atoms. The optical permittivity is from r²SCAN in VASP.", "check_against_measurements": {"summary": "Barriers for holes were compared with 18 photoemission values from three groups, mostly of simple oxides on GaN. A change of insulator within one group's values was 0.63 eV off, against 1.03 eV for predicting no change, but among the metal oxides alone it was hardly better than predicting no change. Barriers for electrons failed the same check (1.6 eV off, no better than no change), and oxynitrides, the interface's own dipole and the other properties are unchecked.", "properties": {"barrier for holes": {"bar": "missed, with an error in a change of 0.63 eV, where 0.5 was allowed and predicting no change gives 1.03", "least_change_taken_as_resolved": "0.65 eV"}}, "failed": {"barrier for electrons": "an error in a change of 1.63 eV, against a bar of 0.50 and 1.60 for predicting no change"}}, "known_limit": "Against 12 measured cases on GaN and SiC, ten of this method's conduction edges were within about 0.8 eV, as often high as low. MgO's was about 3 eV too low, and that of an oxide of Al and Ti 1.5 eV too high. So a change in the barrier for electrons between insulators was no better than predicting none.", "caveats": ["By our own rule, a cell is partly crystallised if its cations' strongest Bragg peak is over half a perfect crystal's. Glassy ones have 0.15 to 0.4 of it, and some lie between.", "The hybrid's gaps of these glasses can miss those of real films by about 2 eV either way. Silica's is 9.9 eV against a measured 8.9 (Afanas'ev and Stesmans, 2000), and MgO's barriers on GaN are 2.3 eV for holes and 0.1 for electrons, against a measured 1.2 and 2.8 (Supardan and colleagues, 2019)."], "quench_ps": 14.7, "partly_crystallised": false, "density_g_cm3": 4.8, "optical_permittivity_zz": 3.293, "gap_ev": {"r2scan": 2.739, "hse06": 3.901, "dielectric_dependent_pbe0": 5.184, "dielectric_dependent_pbe0_with_vibrations": 4.872}, "cations": {"Ga": {"anions_around": 4.413, "median_bond_angstrom": 1.879}, "Mg": {"anions_around": 4.6, "median_bond_angstrom": 2.041}}, "largest_force_left_ev_angstrom": 0.047, "structure_from_learned_potential": {"lattice_angstrom": [[11.626, 0.0, 0.0], [0.0, 11.626, 0.0], [0.0, 0.0, 11.626]], "sites_fractional": [["O", 0.2677, 0.1575, 0.862], ["O", 0.2161, 0.8097, 0.708], ["O", 0.2229, 0.4222, 0.448], ["O", 0.6328, 0.8825, 0.7662], ["Ga", 0.5789, 0.3525, 0.9365], ["O", 0.2306, 0.2111, 0.4754], ["Ga", 0.0588, 0.7149, 0.2419], ["O", 0.0147, 0.3164, 0.1045], ["Ga", 0.7552, 0.5341, 0.9608], ["O", 0.3625, 0.6013, 0.3132], ["O", 0.6222, 0.2158, 0.3859], ["O", 0.0098, 0.9732, 0.8939], ["Ga", 0.0898, 0.5913, 0.8669], ["O", 0.0714, 0.2934, 0.8281], ["Ga", 0.3693, 0.7175, 0.1991], ["O", 0.5881, 0.9328, 0.0424], ["Ga", 0.4621, 0.0796, 0.5421], ["Ga", 0.7434, 0.4576, 0.7119], ["Ga", 0.1644, 0.0354, 0.8931], ["Ga", 0.9321, 0.6617, 0.6964], ["Ga", 0.6679, 0.9375, 0.9068], ["Mg", 0.7828, 0.5632, 0.2529], ["Ga", 0.0998, 0.3147, 0.4541], ["Ga", 0.6687, 0.0662, 0.3851], ["O", 0.2337, 0.9301, 0.9984], ["Ga", 0.1199, 0.3549, 0.9684], ["Ga", 0.9545, 0.0659, 0.0155], ["O", 0.2117, 0.0822, 0.2324], ["Ga", 0.4992, 0.5283, 0.3504], ["O", 0.2326, 0.3023, 0.0776], ["O", 0.4596, 0.2264, 0.5818], ["Ga", 0.5699, 0.5974, 0.1025], ["O", 0.4293, 0.3324, 0.8953], ["O", 0.5408, 0.7294, 0.1984], ["Mg", 0.5678, 0.1026, 0.045], ["O", 0.0352, 0.4955, 0.9777], ["Ga", 0.9193, 0.8545, 0.8445], ["Ga", 0.0256, 0.8724, 0.4926], ["O", 0.6397, 0.0936, 0.8889], ["O", 0.941, 0.0508, 0.1724], ["O", 0.3718, 0.5883, 0.7954], ["O", 0.8222, 0.5507, 0.8246], ["Ga", 0.8901, 0.9281, 0.2592], ["Ga", 0.2304, 0.0787, 0.3928], ["O", 0.2583, 0.332, 0.6771], ["O", 0.781, 0.8337, 0.202], ["O", 0.4007, 0.9618, 0.6242], ["O", 0.2085, 0.7275, 0.1738], ["O", 0.9474, 0.5968, 0.1937], ["O", 0.4033, 0.1164, 0.0667], ["O", 0.1053, 0.6294, 0.3725], ["Ga", 0.0105, 0.3817, 0.707], ["Ga", 0.3383, 0.3378, 0.5298], ["O", 0.9929, 0.7161, 0.8415], ["O", 0.2359, 0.4568, 0.8956], ["O", 0.8517, 0.1748, 0.9543], ["O", 0.4789, 0.7351, 0.6639], ["O", 0.6077, 0.0066, 0.5255], ["O", 0.7314, 0.6426, 0.0768], ["Ga", 0.5706, 0.3115, 0.5051], ["O", 0.4553, 0.8117, 0.4241], ["Ga", 0.924, 0.1365, 0.5931], ["Ga", 0.1561, 0.7961, 0.0379], ["Ga", 0.6293, 0.8593, 0.1743], ["O", 0.679, 0.7918, 0.5626], ["Ga", 0.8325, 0.3757, 0.4932], ["Mg", 0.8528, 0.7576, 0.0731], ["O", 0.3696, 0.8868, 0.2009], ["Ga", 0.5185, 0.8492, 0.5598], ["O", 0.8361, 0.6594, 0.3826], ["O", 0.0521, 0.2413, 0.6113], ["O", 0.325, 0.6141, 0.5561], ["O", 0.4087, 0.619, 0.0694], ["O", 0.157, 0.0466, 0.7232], ["O", 0.8128, 0.4277, 0.0689], ["O", 0.8089, 0.8769, 0.9553], ["Mg", 0.6681, 0.3326, 0.2671], ["O", 0.8333, 0.7981, 0.7204], ["Ga", 0.7506, 0.1825, 0.8195], ["Ga", 0.9647, 0.465, 0.1151], ["Ga", 0.7275, 0.6542, 0.4939], ["Ga", 0.2414, 0.9435, 0.6345], ["O", 0.1019, 0.125, 0.0218], ["O", 0.8104, 0.1005, 0.701], ["O", 0.5962, 0.5066, 0.9673], ["Ga", 0.3222, 0.5851, 0.9466], ["Ga", 0.3371, 0.2318, 0.981], ["O", 0.0512, 0.5358, 0.7211], ["Ga", 0.1234, 0.2062, 0.1652], ["O", 0.7811, 0.4257, 0.3509], ["O", 0.0122, 0.7996, 0.1003], ["Ga", 0.6701, 0.7371, 0.7221], ["O", 0.8692, 0.2193, 0.4671], ["O", 0.686, 0.3894, 0.5695], ["O", 0.2008, 0.6865, 0.933], ["Ga", 0.7933, 0.2689, 0.066], ["Ga", 0.3204, 0.701, 0.6887], ["O", 0.004, 0.8455, 0.3338], ["Ga", 0.3032, 0.0069, 0.1222], ["O", 0.39, 0.0588, 0.3987], ["O", 0.0068, 0.7266, 0.5602], ["Ga", 0.8983, 0.1713, 0.3116], ["O", 0.8334, 0.5791, 0.5936], ["O", 0.93, 0.9771, 0.5637], ["Mg", 0.7634, 0.941, 0.6304], ["O", 0.4599, 0.3888, 0.4166], ["Ga", 0.4483, 0.9302, 0.3301], ["O", 0.8203, 0.0316, 0.3598], ["O", 0.6264, 0.2656, 0.0627], ["O", 0.7896, 0.2265, 0.2141], ["Ga", 0.2465, 0.5772, 0.425], ["O", 0.5968, 0.4969, 0.2276], ["O", 0.6326, 0.5842, 0.7097], ["Ga", 0.3517, 0.4213, 0.7726], ["Ga", 0.1768, 0.2077, 0.7295], ["O", 0.9879, 0.437, 0.4831], ["O", 0.5887, 0.983, 0.2726], ["O", 0.8636, 0.3546, 0.672], ["Ga", 0.9685, 0.5994, 0.46], ["O", 0.5809, 0.5944, 0.4702], ["O", 0.6913, 0.3323, 0.8255], ["O", 0.1709, 0.9554, 0.4864], ["O", 0.0518, 0.2257, 0.3189], ["O", 0.4483, 0.4326, 0.6425], ["Ga", 0.4991, 0.5779, 0.6108]]}, "structure_after_r2scan": {"lattice_angstrom": [[11.925, -0.146, 0.089], [-0.146, 11.395, 0.165], [0.089, 0.165, 11.493]], "sites_fractional": [["O", 0.2669, 0.1644, 0.8647], ["O", 0.2195, 0.7963, 0.7047], ["O", 0.2105, 0.4166, 0.4364], ["O", 0.6378, 0.8899, 0.7628], ["Ga", 0.5778, 0.3572, 0.9422], ["O", 0.2201, 0.2008, 0.4734], ["Ga", 0.0597, 0.7142, 0.2416], ["O", 0.0182, 0.3124, 0.1065], ["Ga", 0.7574, 0.5366, 0.9645], ["O", 0.3582, 0.6059, 0.3151], ["O", 0.6118, 0.2256, 0.4001], ["O", 0.0095, 0.9867, 0.886], ["Ga", 0.0879, 0.5991, 0.86], ["O", 0.0794, 0.2866, 0.8304], ["Ga", 0.3649, 0.7155, 0.191], ["O", 0.5947, 0.9338, 0.0343], ["Ga", 0.4608, 0.0793, 0.5336], ["Ga", 0.7484, 0.458, 0.7154], ["Ga", 0.1629, 0.0395, 0.8941], ["Ga", 0.9234, 0.6579, 0.7049], ["Ga", 0.6774, 0.9536, 0.8988], ["Mg", 0.7944, 0.576, 0.2477], ["Ga", 0.088, 0.3119, 0.4518], ["Ga", 0.664, 0.0785, 0.379], ["O", 0.2314, 0.9286, 0.994], ["Ga", 0.1254, 0.3526, 0.9704], ["Ga", 0.953, 0.0706, 0.0147], ["O", 0.207, 0.0732, 0.2327], ["Ga", 0.4915, 0.536, 0.3558], ["O", 0.2321, 0.2994, 0.085], ["O", 0.4427, 0.2225, 0.5824], ["Ga", 0.5658, 0.5983, 0.1036], ["O", 0.4338, 0.3327, 0.9012], ["O", 0.5394, 0.7312, 0.192], ["Mg", 0.5634, 0.1028, 0.0412], ["O", 0.044, 0.4951, 0.9753], ["Ga", 0.9221, 0.8664, 0.8353], ["Ga", 0.0284, 0.8704, 0.4939], ["O", 0.6517, 0.1113, 0.8871], ["O", 0.9306, 0.0515, 0.1757], ["O", 0.3796, 0.5827, 0.7917], ["O", 0.8275, 0.5583, 0.8265], ["Ga", 0.8821, 0.924, 0.2704], ["Ga", 0.2322, 0.0683, 0.3913], ["O", 0.2667, 0.338, 0.6678], ["O", 0.7775, 0.8331, 0.2025], ["O", 0.3989, 0.9549, 0.6161], ["O", 0.2058, 0.7233, 0.1695], ["O", 0.9575, 0.5863, 0.2022], ["O", 0.4018, 0.1138, 0.0667], ["O", 0.1059, 0.6362, 0.3806], ["Ga", 0.0044, 0.3744, 0.7194], ["Ga", 0.3235, 0.3234, 0.5117], ["O", 0.9949, 0.7258, 0.8413], ["O", 0.2445, 0.4448, 0.8934], ["O", 0.8546, 0.1826, 0.9578], ["O", 0.4808, 0.7338, 0.6585], ["O", 0.6018, 0.0075, 0.5204], ["O", 0.7401, 0.6424, 0.0835], ["Ga", 0.5579, 0.3264, 0.5309], ["O", 0.4703, 0.8099, 0.4149], ["Ga", 0.9257, 0.1379, 0.5952], ["Ga", 0.154, 0.7893, 0.0311], ["Ga", 0.6311, 0.8633, 0.1713], ["O", 0.6845, 0.7935, 0.5588], ["Ga", 0.8206, 0.3735, 0.4717], ["Mg", 0.8527, 0.771, 0.0671], ["O", 0.3688, 0.8839, 0.1974], ["Ga", 0.5263, 0.8502, 0.5523], ["O", 0.8406, 0.6628, 0.3857], ["O", 0.0498, 0.2477, 0.612], ["O", 0.3234, 0.5959, 0.5581], ["O", 0.4065, 0.6198, 0.0637], ["O", 0.1679, 0.0468, 0.7205], ["O", 0.8185, 0.4245, 0.0661], ["O", 0.8142, 0.8912, 0.9488], ["Mg", 0.6517, 0.3349, 0.2644], ["O", 0.8347, 0.8011, 0.719], ["Ga", 0.769, 0.2044, 0.8122], ["Ga", 0.9668, 0.4611, 0.1116], ["Ga", 0.7298, 0.6521, 0.4955], ["Ga", 0.2453, 0.9378, 0.6357], ["O", 0.1007, 0.1195, 0.0279], ["O", 0.8147, 0.0954, 0.7037], ["O", 0.6009, 0.5145, 0.9706], ["Ga", 0.3213, 0.5787, 0.9426], ["Ga", 0.3355, 0.2349, 0.9864], ["O", 0.0426, 0.5329, 0.7215], ["Ga", 0.1212, 0.2013, 0.1698], ["O", 0.7672, 0.4325, 0.3376], ["O", 0.0129, 0.7959, 0.0958], ["Ga", 0.6786, 0.7451, 0.7239], ["O", 0.8671, 0.2187, 0.4663], ["O", 0.6974, 0.3783, 0.576], ["O", 0.204, 0.6818, 0.9267], ["Ga", 0.7843, 0.2642, 0.0711], ["Ga", 0.3259, 0.6943, 0.6807], ["O", 0.0018, 0.8468, 0.3338], ["Ga", 0.2973, 0.003, 0.1203], ["O", 0.3886, 0.059, 0.3896], ["O", 0.0012, 0.7246, 0.5665], ["Ga", 0.8941, 0.1656, 0.3095], ["O", 0.8311, 0.5717, 0.5972], ["O", 0.9386, 0.9793, 0.5617], ["Mg", 0.7679, 0.9455, 0.6208], ["O", 0.4494, 0.3945, 0.4303], ["Ga", 0.4512, 0.9325, 0.3212], ["O", 0.8094, 0.0254, 0.3693], ["O", 0.6227, 0.2683, 0.0723], ["O", 0.7784, 0.2224, 0.2239], ["Ga", 0.2421, 0.5761, 0.4266], ["O", 0.5732, 0.4909, 0.2279], ["O", 0.6427, 0.5905, 0.7169], ["Ga", 0.3633, 0.4145, 0.7694], ["Ga", 0.1831, 0.2115, 0.7265], ["O", 0.9731, 0.4337, 0.4783], ["O", 0.5888, 0.9945, 0.2614], ["O", 0.8591, 0.3326, 0.7182], ["Ga", 0.9679, 0.6002, 0.464], ["O", 0.586, 0.5881, 0.4741], ["O", 0.6872, 0.3453, 0.8329], ["O", 0.1743, 0.943, 0.4869], ["O", 0.0454, 0.219, 0.3211], ["O", 0.4848, 0.4244, 0.6615], ["Ga", 0.5134, 0.5774, 0.624]]}, "run_times": ["r²SCAN and HSE06 on the channel's crystal in our DFT code (8 atoms): 8 s on 16 vCPUs (Intel Xeon).", "melt, quench and vibrations of the glass with PET-MAD, 6 runs (125 atoms): 1,055 to 1,255 s each on 4 vCPUs (Intel Xeon).", "r²SCAN relaxation of the glass in our DFT code, 6 runs (125 atoms): 165 to 654 s each on 16 vCPUs (AMD EPYC, Intel Xeon).", "levels of the glass in our DFT code, once with HSE06 and twice with dielectric-dependent PBE0, 6 runs (125 atoms): 412 to 789 s each on 16 vCPUs (AMD EPYC, Intel Xeon).", "melt and quench of the insulator on the channel with PET-MAD, 10 runs (295 atoms): 1,247 to 1,895 s each on 16 vCPUs (AMD EPYC, Intel Xeon).", "r²SCAN relaxation of the stack in our DFT code, 10 runs (391 atoms): 173 to 507 s each on 16 vCPUs (AMD EPYC, Intel Xeon)."]}